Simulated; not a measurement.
{"step": "CH2CH* + O* → C2H2* + OH*", "face": "Pt(111)", "about": "Part of a network of reactions for the thermal atomic layer deposition of Pt on itself. The slab was cut from the crystal at rev-vdW-DF2's lattice (a = 3.954 Å), and is 6.8 Å thick, with its lowest 50% of atoms held. In rev-vdW-DF2's tests of this slab with Cl, CO and an adatom, a finer k-mesh than the energies' moved an energy of adsorption by up to 0.02 eV (1.5%), a wider cell (where the site was the same) by 0.03 eV (1.7%), and more held layers by 0.04 eV (2.7%), where the percentages are of those energies' mean size.", "method": "Plane-wave PAW DFT in our DFT code. rev-vdW-DF2 made the structures and vibrations, from starts that learned potentials proposed, and r²SCAN+rVV10, optB88-vdW and RPBE are single points on those structures. optB88-vdW is close kin to rev-vdW-DF2, so their agreement shows little, and RPBE has no dispersion, so it binds large fragments too weakly. A star marks what is adsorbed. Each fragment is alone in its cell on a clean face, where a film that grows is crowded and rough. Energies are electronic, with no zero-point energy unless they say so. The slab is Pt76, with its lowest 38 atoms held, in a cell of 1.29 nm² by 22.5 Å, with a dipole correction. Its k-mesh is 2×2 shifted for structures and 3×3 shifted for energies, which are extrapolated from a Gaussian smearing of 0.2 eV. Each energy had a search for lower electronic states. rev-vdW-DF2's also tested for a magnet, and the other methods have spin only where it found one. Wavenumbers are with the slab held still, so by the reduced mass the stretch of a bond to one of its atoms is too low, by up to about half where that atom is much the lighter. Reactants and products are each at their lowest found, and apart, from runs that aren't among those timed here. Atoms count as bonded within 1.22 times the sum of their covalent radii plus 0.1 Å, and hollows of different stacking aren't told apart.", "search": "The learned potential PET-MAD began 18 scans and 40 guesses with the bonds half made, and refined the lowest, which it also tried at 24 other places. Another learned potential climbed from 32 copies of the lowest tops. DFT tried 2 of the lowest paths, and a lower one may exist. Moves between sites and conformers are taken to be faster than the step. One calculator jumped between all these structures, which is the likely cause of any warning on its trajectory's energy.", "known_errors": ["Against 15 barriers of small molecules on Ru, Rh, Ir and NiAl, derived from measurements (three are those of functionals that match molecular beams, one of them RPBE), the mean absolute error was 0.41 eV (46% of the mean size) in rev-vdW-DF2, 0.50 (55%) in r²SCAN+rVV10, 0.35 (39%) in optB88-vdW and 0.16 (18%) in RPBE. On average rev-vdW-DF2 put the 7 from the gas 0.56 eV (77%) too low, the 5 splittings on the surface 0.29 eV (31%) too low and the 3 recombinations 0.28 eV (22%) too high. In rev-vdW-DF2, 29 differences between them of over 0.2 eV (0.87 on average) were 58% off, and 86% had the right sign. So rev-vdW-DF2 missed our pass mark (0.2 eV and 25%, with differences under 50% off and 85% right in sign). RPBE met it. Trends between faces are barely tested. No measured case had a halogen, a precursor or a large ligand, or was on Mo or a silicide.", "A random 162 steps were searched again on PET-MAD alone, about three times as hard and from another seed. In rev-vdW-DF2 its top was over 0.1 eV lower (about 14% of a typical barrier) in 24, and that much higher in 11. Only 10 of the lower ones were converged saddles that lead to the products, and those were at most 0.5 eV lower.", "As a test of the program alone, VASP made r²SCAN+rVV10 single points on the same structures for 1099 steps of smaller fragments without spin. Its barriers differed from our DFT code's by a mean 0.004 eV (0.6% of their mean size), and by at most 0.03."], "outcome": "The top is a saddle that was converged on DFT's forces, with a negative curvature along its mode. DFT relaxations from its two sides gave the structures before and after it. Those could stop at 0.05 eV/Å, so either may be a shelf and no true minimum.", "top_above_the_reactants_eV": {"rev-vdW-DF2": 1.21, "r²SCAN+rVV10": 1.36, "optB88-vdW": 1.25, "RPBE": 1.23, "range": "0.15 eV, 12% of their mean size (0.15 eV without RPBE)"}, "reaction_energy_eV": {"rev-vdW-DF2": 0.0, "r²SCAN+rVV10": -0.01, "optB88-vdW": 0.05, "RPBE": 0.0, "range": "0.06 eV, of values near zero (0.06 eV without RPBE)", "signs": "too near zero to tell"}, "rates": {"about": "By transition-state theory, at kT/h over the highest in free energy of the top and the two sides, with no tunnelling, diffusion or count of equivalent paths. Where two fragments meet, a constant is per site, and is to be multiplied by both coverages. The adsorbate's atoms vibrate harmonically on a rigid slab, with imaginary modes and those under 50 cm⁻¹ raised to that, which understates the entropy of what is loosely bound.", "°C": [200, 300, 400], "forward": {"rev-vdW-DF2_zero_point_change_to_the_top_eV": -0.16, "rev-vdW-DF2_prefactor_over_the_top_at_300_°C_per_s": "1.1e+13", "log10_rate_constant_per_s": {"rev-vdW-DF2": [1.7, 3.8, 5.2], "r²SCAN+rVV10": [0.1, 2.5, 4.1], "optB88-vdW": [1.3, 3.4, 4.9], "RPBE": [1.5, 3.6, 5.0], "range": [1.6, 1.3, 1.1], "range_without_RPBE": [1.6, 1.3, 1.1]}}, "backward": {"rev-vdW-DF2_zero_point_change_to_the_top_eV": -0.15, "rev-vdW-DF2_prefactor_over_the_top_at_300_°C_per_s": "4.8e+12", "log10_rate_constant_per_s": {"rev-vdW-DF2": [1.4, 3.4, 4.8], "r²SCAN+rVV10": [-0.3, 2.0, 3.6], "optB88-vdW": [1.6, 3.5, 4.9], "RPBE": [1.1, 3.2, 4.6], "range": [1.9, 1.5, 1.3], "range_without_RPBE": [1.9, 1.5, 1.3]}}}, "in_rev-vdW-DF2": {"apart": {"CH2CH*": "C to 2 Pt; C to 1 Pt", "O*": "O to 3 Pt", "C2H2*": "C to 2 Pt (×2)", "OH*": "O to 2 Pt"}, "along_the_path": {"before": {"eV_against_the_top_on_the_structures_mesh": -0.89, "parting_C3–H5_Å": 1.1, "forming_H5–O6_Å": 2.3, "bonded": "C to 2 Pt; C to 1 Pt; O to 3 Pt"}, "top": {"eV_against_the_top_on_the_structures_mesh": 0.0, "parting_C3–H5_Å": 1.34, "forming_H5–O6_Å": 1.3, "bonded": "C to 2 Pt; C to 1 Pt; O to 2 Pt"}, "after": {"eV_against_the_top_on_the_structures_mesh": -1.07, "parting_C3–H5_Å": 2.73, "forming_H5–O6_Å": 0.98, "bonded": "C to 2 Pt (×2); O to 2 Pt"}}, "at_the_top": {"bonds_to_the_slab_Å": {"C1–Pt(s)": [2.04, 2.19], "C3–Pt(s)": [2.06], "O6–Pt(s)": [2.02, 2.08]}, "own_bonds_Å": {"C1–H2": 1.1, "C1–C3": 1.42, "C3–H4": 1.1, "C3–H5": 1.34}, "bader_charge_e": -0.59, "bader_charges_e": {"C1": -0.15, "H2": 0.09, "C3": -0.22, "H4": 0.07, "H5": 0.38, "O6": -0.76}, "work_function_eV": {"clean": 5.95, "with_it": 5.63}, "d_band_centre_of_the_bonded_atoms_when_clean_eV": -2.18, "largest_move_of_a_slab_atom_Å": 0.23, "wavenumbers_cm-1": "1426i 186 269 297 345 432 473 520 586 731 793 961 1100 1131 1172 1315 2975 2990", "structure_Å": "C1 0.00 0.00 1.66; H2 0.49 -0.56 2.47; C3 -0.70 1.21 1.87; H4 -0.33 1.90 2.65; H5 -2.03 1.24 1.85; O6 -3.29 1.30 1.52; Pt(s) -0.74 -1.13 0.13; Pt(s) 1.51 0.52 0.16; Pt(s) -0.92 1.85 -0.08; Pt(s) -3.68 2.78 0.11; Pt(s) -3.42 -0.06 0.03"}}, "run_times": ["a search for a fragment's poses with the learned potential PET-MAD (81 atoms): 205 s on 16 vCPUs (Intel Xeon).", "a search for a step's saddles with the learned potential PET-MAD (82 atoms): 1,565 s on 16 vCPUs (Intel Xeon).", "rev-vdW-DF2 search for a saddle and its ends in our DFT code, with the learned potential PET-MAD choosing the steps (82 atoms): 765 s on 16 vCPUs (AMD EPYC).", "rev-vdW-DF2 relaxation of a slab in our DFT code (76 atoms): 85 s on 16 vCPUs (Intel Xeon).", "rev-vdW-DF2 single point on a slab in our DFT code, with a search for lower electronic states, 3 runs (76 to 82 atoms): 46 to 759 s each on 16 vCPUs (AMD EPYC, Intel Xeon).", "r²SCAN+rVV10 single point on a slab in our DFT code, with a search for lower electronic states, 2 runs (76 to 82 atoms): 208 to 315 s each on 16 vCPUs (AMD EPYC, Intel Xeon).", "optB88-vdW single point on a slab in our DFT code, with a search for lower electronic states, 2 runs (76 to 82 atoms): 71 to 139 s each on 16 vCPUs (AMD EPYC, Intel Xeon).", "RPBE single point on a slab in our DFT code, with a search for lower electronic states, 2 runs (76 to 82 atoms): 63 to 78 s each on 16 vCPUs (AMD EPYC).", "searches for saddles and their ends with a learned potential, and not DFT (82 atoms): 17 s on one shared H100.", "rev-vdW-DF2 force constants of an adsorbate by finite differences in our DFT code (82 atoms): 827 s on 16 vCPUs (AMD EPYC)."]}